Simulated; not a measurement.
{"formula": "MoO2", "space_group": "P4_2/mnm", "property": "magnetic ground state among collinear orders", "method": {"name": "r²SCAN+U (U = 2.7 eV on Mo)", "program": "dft", "known_error": "On oxides and halides with a U in our tests, it told rightly whether a magnet has a net moment or is an antiferromagnet in 158 of 184, missed measured ordered moments by 0.3 μB on average, and gave an order to 10 of 11 that really have none."}, "notes": ["The moments are spins alone, and a site's is that within a sphere whose radius is about 0.4 of its atom's shortest bond. That holds only a third to three quarters of a 4d or 5d ion's spin.", "The polarisation is averaged over about 0.1 eV."], "caution": "Some of these results are doubtful; see the notes after them.", "structure": {"cell": {"a": 4.655, "c": 3.201}, "sites": [["Mo", "2a", 0, 0, 0], ["O", "4f", 0.3033, 0.3033, 0]], "relaxed_in": "r²SCAN+U (U = 2.7 eV on Mo)", "starting_structure": "a calculated one from the Materials Project"}, "values": {"magnetic_order": "ferromagnetic", "kind_of_order_is_decided_in_this_method": true, "net_moment_μB_per_formula_unit": 2.0, "magnetisation_T": 0.67, "site_moments_μB": {"Mo": 1.24, "O": -0.06}, "spin_polarisation_at_fermi_level_percent": 100, "whole_band_gap_of_the_insulating_spin_eV": 4.08, "list_of_orders": [{"order": "parallel spins", "energy_meV_per_magnetic_atom": 0}, {"order": "spins opposed in all of the Mo–Mo pairs at 3.14 Å, none at 3.20 Å, 1/4 at 3.67 Å and all at 5.75 Å", "energy_meV_per_magnetic_atom": 38}, {"order": "spins opposed in none of the Mo–Mo pairs at 3.14 Å, all at 3.20 Å, 1/4 at 3.67 Å and none at 5.75 Å", "energy_meV_per_magnetic_atom": 62}, {"order": "spins opposed in all of the Mo–Mo pairs at 3.14 Å, all at 3.20 Å, half at 3.67 Å and all at 5.75 Å", "energy_meV_per_magnetic_atom": 86}]}, "ground_state": {"method": "r²SCAN+U", "program": "dft", "energy_above_hull_meV_per_atom": 0}, "notes_on_the_results": {"notes": ["By their coarse meshes of k-points, the list's energies can be several meV off.", "The crystal's relaxation moved far from the starting structure.", "The crystal's relaxation began in space group P2_1/c with 12 atoms in the primitive cell, and ended within 0.03 Å of the higher symmetry of space group P4_2/mnm.", "One compound that might be among its lowest competing phases, Mo₄O₁₁ (from the Materials Project, space group Pna2_1, with 60 atoms in its primitive cell), went uncalculated, so the energy above the hull may be too low.", "Learned potentials relaxed some other structures of this formula and put them higher, and DFT didn't calculate them, so one may still be lower.", "This is the lowest state found from 26 collinear starts. The list's distances and energies, per Mo, are from rougher runs with fewer k-points, on one structure close to the final one. An order that turns over less often, as with two layers up and two down, lies closer to parallel spins, at +58 meV per Mo with the full k-points, but isn't counted as the best other state. The list leaves out further states, from +86 up.", "The electrons with a U may settle in several states, and this is the lowest that a search found in this cell.", "It is a half-metal, with its gap in the minority spin.", "The crystal comes out as a metal with its U, which suits insulators: a U favours moments, and an order of charges or orbitals that would open a gap can be missed.", "A U works against bonds between atoms of Mo or W, and favours moments in their place: in our tests with r²SCAN, it removed the pairs of MoO₂'s measured structure, and took the real La₂Mo₂O₇ from 9 to 67 meV per atom above the hull. Here such atoms have moments and lie near enough to bond, so those moments, the structure and any gap may be false, and the crystal may seem more stable than it is."]}}